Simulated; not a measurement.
{"series": "Guests making the same hops into vacancies of amorphous Ta₃₉Al₁₄N₄₇, in which only the guest changes", "guest": "Ir", "host": "amorphous Ta₃₉Al₁₄N₄₇", "what": "One Ir atom on a site of Ta, hopping into a vacancy of that site's element beside it. A real glass needn't diffuse by vacancies, which can close up, above all when it's warm.", "method": "Plane-wave PAW DFT in our DFT code, in neutral cells at the host's own lattice, with a Gaussian smearing of 0.1 eV and no vibrational terms. r²SCAN relaxed the atoms to about 0.025 eV/Å, and ran climbing-image elastic bands to 0.06, at the one k-point (¼, ¼, ¼) and without the program's default test that a top has only one unstable direction. Its energies are single points with a search for lower electronic states, on a shifted 2×2×2 mesh, with a smooth cutoff centred on 570 eV, and are extrapolated to no smearing. PBEsol and RPBE have the same structures, scaled to the host's volume in that functional, with no relaxation or search of their own, so a very low barrier can come out negative. They start from r²SCAN's state, or for a foreign guest from V to Ni afresh, with a moment on it.", "search": "The learned potential PET-MAD-S 1.6 tried 24 random vacancies, each with up to three of its nearest like atoms. 22 stayed open at both ends of a hop with a barrier, and each took its easiest such hop. r²SCAN ran 12 of them for the host's own atom, and these are among those that it confirmed. So they aren't a fair sample of all its sites, and probably favour that atom over a guest. A guest starts from that atom's band. The potential also relaxed three bowed paths for it, and r²SCAN ran the lowest that went another way, if that was about as low. Other neighbours' hops, and the vacancy's way back round the guest, weren't tried.", "definitions": "The substitution energy is that of exchanging a host atom for the guest, with both elements as reservoirs. It and the binding count from any lower state to which the host relaxed once its atom was put back (host_settled_by_eV). A vacancy's formation energy is against its own element too. The binding is positive where the guest makes the vacancy cheaper to form. The barrier is the path's top over its start. The activation over the host's own atom is the guest's barrier, less that atom's on the same hop and less the binding. An element's reference is its crystal, relaxed in each functional: face-centred cubic Ir; body-centred cubic Ta. A rate is (kT/h) exp(−barrier/kT), with that prefactor assumed, for a guest that is already at the start. It ignores the hop back, and so is no rate of diffusion. Neighbours lie within 0.45 Å of the sum of the two covalent radii. Charges and volumes are Bader's, and are null where the program warned of unstable basins at or beside the guest, and for Be, whose charges proved erratic. Moments are Hirshfeld's, and in a host that is otherwise no magnet a small one on the cell alone may be an artefact. atoms_near lists those within 3.6 Å of the guest, by their x, y and z from it in Å. band is at the one k-point, and gives each image's distance of the guest from its start in Å, and its energy in eV. Of the other bands, an unfinished one was usually stopped as too high, so its top is no saddle, and one to no well ends under 0.05 eV below its top. band's_warnings are the program's own codes. estimated_change_at_a_relaxed_volume_eV comes from the pressures and the bulk modulus, and isn't included in any value.", "lab_check": "This sort of host hasn't been checked. In metallic glasses, changes between guests in the main method's mean activation over the host's own atom missed those in measured activation energies of diffusion by 105% of their size.", "known_errors": "Sites differ, and one guest's barriers in one host scatter by a median 60% of their mean. A missed path leaves a barrier too high. Twice as many bowed paths from another seed moved 48 barriers by a mean of 0.000 eV (0.0% of their mean size). Going from the one k-point to the mesh moved 1309 barriers of voids and vacancies by a mean of 0.05 eV (5% of their mean size), and a 3×3×3 mesh then moved 16 voids' barriers by a mean of 0.02 eV (1% of their mean size). VASP's r²SCAN, on the same structures, differed from 23 barriers by a mean of 0.005 eV (0.5% of their mean size). The test of a top's order left 13 voids' barriers unchanged, 12 of them in metallic glasses. Three more, in trial cells of nitrides, gave no comparison, as the repeat found a lower start. No larger cell was tried.", "the_host": {"cells": "3 periodic cells with no surface, chosen from four or five for a low energy and no strong Bragg peak, though so small a cell can be partly ordered or demixed. Learned potentials quenched them from the melt (NEP89, under 1 GPa, at about 500 and 600 K/ps; PET-MAD-S 1.6 at about 200 K/ps), with springs to keep hot anions from pairing. The learned PET-MAD-S 1.6 annealed each briefly and kept whichever of 430 or more local disturbances, swaps of unlike atoms among them, lowered it, and r²SCAN relaxed it to about zero stress. Such a glass can still settle further, and a deposited film can be more porous, less pure or crystalline.", "atoms_in_a_cell": {"Al": 16, "N": 52, "Ta": 44}, "in_r²SCAN_without_spin": {"density_g_cm3": 11.05, "one_cell's_rough_bulk_modulus_GPa": 220, "states_at_the_Fermi_level_per_eV_and_atom": 0.23}}, "over_the_hops": {"on_Ta_sites": {"substitution_energy_eV": {"count": 4, "mean": {"PBEsol": 2.35, "RPBE": 2.08}, "r²SCAN's_range": [1.16, 2.96], "r²SCAN's_standard_error": 0.38, "methods'_agreement_beyond_0.05_eV": {"on_each_member's_sign": {"agree": 4, "disagree": 0}, "on_each_pair's_order": {"agree": 5, "disagree": 0, "too_close_to_tell": 1}}}, "activation_over_the_host's_own_atom_eV": {"count": 3, "mean": {"PBEsol": 0.06, "RPBE": -0.06}, "r²SCAN's_range": [-1.73], "r²SCAN's_standard_error": 0.9, "methods'_agreement_beyond_0.05_eV": {"on_each_member's_sign": {"agree": 3, "disagree": 0}, "on_each_pair's_order": {"agree": 3, "disagree": 0}}}}}, "hops": [{"hop": 1, "cell": 1, "between_sites_of": "Ta", "substitution_energy_eV": {"r²SCAN": 1.16, "PBEsol": 1.2, "RPBE": 1.06}, "activation_over_the_host's_own_atom_eV": {"r²SCAN": 0.6, "PBEsol": 0.86, "RPBE": 0.51}, "barrier_of_the_host's_own_atom_eV": {"r²SCAN": 1.95, "PBEsol": 1.97, "RPBE": 1.94}, "vacancy's_formation_energy_with_no_guest_eV": {"r²SCAN": 3.14, "PBEsol": 3.39, "RPBE": 2.72}, "in_r²SCAN": {"with_no_vacancy": {"distance_from_the_site_Å": 0.3, "neighbours": {"N": {"count": 3, "shortest_Å": 2.09, "mean_Å": 2.19}, "Ta": {"count": 11, "shortest_Å": 2.77, "mean_Å": 3.07}}, "charge_e": -0.51, "volume_Å³": 19.3, "moment_μB": 0.0}, "at_the_start": {"neighbours": {"N": {"count": 2, "shortest_Å": 2.07, "mean_Å": 2.08}, "Ta": {"count": 9, "shortest_Å": 2.58, "mean_Å": 2.97}}, "charge_e": -0.66, "volume_Å³": 21.0, "moment_μB": 0.0, "atoms_near": "N 1.66 -1.24 0.05; N -2.04 0.34 0.21; Ta -1.37 -0.08 2.19; Ta -0.37 -2.62 0.91; Ta -1.66 2.27 0.46; N 0.83 -0.29 -2.79; Ta 0.94 2.10 1.83; Ta 2.90 0.45 0.27; Ta 1.63 -0.85 2.32; Ta -2.56 -1.38 -0.70; N 0.59 0.63 3.12; Ta 0.67 3.14 -0.88; Ta 2.40 -1.27 -1.96; N -2.01 -1.05 -2.55; N 2.46 2.53 0.22; N -0.52 -1.78 3.08"}, "at_the_top": {"neighbours": {"Al": {"count": 1, "shortest_Å": 2.69, "mean_Å": 2.69}, "N": {"count": 4, "shortest_Å": 2.1, "mean_Å": 2.26}, "Ta": {"count": 4, "shortest_Å": 2.68, "mean_Å": 2.85}}, "charge_e": -0.06, "volume_Å³": 21.0, "moment_μB": 0.0, "atoms_near": "N -1.24 -0.35 1.66; N 1.64 -0.95 -1.16; N -1.19 -1.70 -0.94; N -0.14 1.14 -2.17; Ta 1.32 2.26 0.56; Al 1.60 0.62 -2.07; Ta -1.00 1.57 2.04; Ta -1.76 -2.15 0.93; Ta 0.49 -2.50 -1.64; Al -2.40 -1.23 -2.28; N 2.76 1.88 -1.32"}, "moving_most_across_the_top": "the guest", "at_the_end": {"neighbours": {"Al": {"count": 2, "shortest_Å": 2.73, "mean_Å": 2.86}, "N": {"count": 2, "shortest_Å": 2.03, "mean_Å": 2.05}, "Ta": {"count": 6, "shortest_Å": 2.67, "mean_Å": 2.88}}, "charge_e": -0.79, "volume_Å³": 21.3, "moment_μB": 0.0}, "jump_Å": 4.19, "neighbours_left_behind": 10, "other_atoms_that_moved_over_1_Å": [], "band": [[0.0, 0.0], [0.1, 0.08], [0.6, 0.32], [0.7, 0.49], [1.1, 1.18], [1.9, 2.16], [2.5, 0.91], [3.0, 1.08], [3.7, 0.31], [4.0, -0.33], [4.2, -0.54]], "other_bands'_tops_eV": ["2.17"], "moved_with_spin": false, "rise_in_the_cell's_pressure_from_start_to_top_GPa": 0.63, "estimated_change_at_a_relaxed_volume_eV": {"barrier": -0.01}}}, {"hop": 2, "cell": 1, "between_sites_of": "Ta", "substitution_energy_eV": {"PBEsol": 2.45}, "activation_over_the_host's_own_atom_eV": {"PBEsol": 1.12, "RPBE": 1.08}, "barrier_of_the_host's_own_atom_eV": {"r²SCAN": 0.77, "PBEsol": 0.67, "RPBE": 0.74}, "vacancy's_formation_energy_with_no_guest_eV": {"r²SCAN": 3.38, "PBEsol": 4.07, "RPBE": 2.87}, "in_r²SCAN": {"with_no_vacancy": {"distance_from_the_site_Å": 0.6, "neighbours": {"Al": {"count": 2, "shortest_Å": 2.94, "mean_Å": 2.98}, "N": {"count": 3, "shortest_Å": 2.06, "mean_Å": 2.15}, "Ta": {"count": 5, "shortest_Å": 2.61, "mean_Å": 2.72}}, "charge_e": -0.29, "volume_Å³": 17.6, "moment_μB": 0.0}, "at_the_start": {"neighbours": {"Al": {"count": 1, "shortest_Å": 2.84, "mean_Å": 2.84}, "N": {"count": 4, "shortest_Å": 2.08, "mean_Å": 2.11}, "Ta": {"count": 5, "shortest_Å": 2.66, "mean_Å": 2.91}}, "charge_e": 0.36, "volume_Å³": 17.3, "moment_μB": 0.0, "atoms_near": "N -1.27 0.96 -1.34; N 1.28 -0.17 1.67; N 0.90 -0.55 -1.85; N -1.65 0.16 1.35; Ta -2.61 -0.31 -0.39; Ta -0.33 -2.19 -1.65; Ta 0.81 -2.28 1.36; Al 0.05 0.88 -2.70; N 2.24 1.76 -0.04; Ta -0.39 0.03 2.94; Al 3.07 0.28 -0.59; N -2.34 -2.31 -0.64; Ta 2.07 1.83 1.98"}, "at_the_top": {"neighbours": {"N": {"count": 4, "shortest_Å": 2.05, "mean_Å": 2.25}, "Ta": {"count": 8, "shortest_Å": 2.52, "mean_Å": 3.18}}, "charge_e": 0.23, "volume_Å³": 18.2, "moment_μB": 0.0, "atoms_near": "N -1.19 1.32 1.03; N 2.02 -0.12 -0.65; N -1.58 -1.59 0.76; N -1.34 -0.65 -1.92; Ta 2.05 -0.03 1.47; Ta 0.53 2.62 0.82; N 1.40 -2.14 1.26; Ta -0.36 -1.77 2.34; N 1.35 1.65 2.43; N -1.64 2.10 -1.87; Al -0.02 -0.89 -3.19; Ta -2.84 -0.04 1.75; Ta -2.57 -1.95 -0.94; Ta -2.49 2.39 -0.09; N 1.49 2.98 -1.07; Ta 2.93 1.73 -0.84; N 0.84 0.66 -3.38; Ta -0.74 1.46 3.15; Al 2.99 -1.57 -1.13"}, "moving_most_across_the_top": "the guest", "at_the_end": {"neighbours": {"Al": {"count": 1, "shortest_Å": 2.82, "mean_Å": 2.82}, "N": {"count": 6, "shortest_Å": 2.07, "mean_Å": 2.17}, "Ta": {"count": 5, "shortest_Å": 2.75, "mean_Å": 3.12}}, "charge_e": 1.03, "volume_Å³": 14.7, "moment_μB": 0.0}, "jump_Å": 2.87, "neighbours_left_behind": 7, "other_atoms_that_moved_over_1_Å": [], "band": [[0.0, 0.0], [0.5, 0.28], [0.7, 0.34], [1.4, 0.84], [1.9, 0.93], [2.4, 0.39], [2.3, 0.4], [2.3, 0.5], [2.5, 0.28], [2.8, -0.73], [2.9, -1.04]], "moved_with_spin": false, "rise_in_the_cell's_pressure_from_start_to_top_GPa": -0.2, "estimated_change_at_a_relaxed_volume_eV": {"barrier": 0.01}}}, {"hop": 3, "cell": 2, "between_sites_of": "Ta", "no_binding": "The guest's places with and without the vacancy are 2.2 Å apart, so the difference between two sites would count as binding.", "doubts": ["At the start, the guest lies over 1 Å from its place in the hop of the host's own atom.", "Some of these results are doubtful; see the notes after them."], "substitution_energy_eV": {"PBEsol": 2.63}, "barrier_of_the_host's_own_atom_eV": {"r²SCAN": 1.05, "PBEsol": 1.41, "RPBE": 1.13}, "vacancy's_formation_energy_with_no_guest_eV": {"r²SCAN": 2.57, "PBEsol": 2.83, "RPBE": 1.99}, "in_r²SCAN": {"with_no_vacancy": {"distance_from_the_site_Å": 0.5, "neighbours": {"N": {"count": 4, "shortest_Å": 2.09}, "Ta": {"count": 6, "shortest_Å": 2.82, "mean_Å": 3.13}}, "charge_e": 0.43, "volume_Å³": 19.8, "moment_μB": 0.0}, "at_the_start": {"neighbours": {"N": {"count": 4, "shortest_Å": 1.99, "mean_Å": 2.08}, "Ta": {"count": 4, "shortest_Å": 2.72, "mean_Å": 2.81}}, "charge_e": 0.47, "volume_Å³": 18.3, "moment_μB": 0.0}, "at_the_top": {"neighbours": {"N": {"count": 4, "shortest_Å": 2.0, "mean_Å": 2.09}, "Ta": {"count": 5, "shortest_Å": 2.65, "mean_Å": 3.06}}, "charge_e": 0.65, "volume_Å³": 17.5, "moment_μB": 0.2, "cell's_moment_μB": 0.6, "atoms_near": "N -1.81 0.48 -0.71; N 0.13 -1.77 -0.94; N 0.98 1.74 -0.25; N -0.92 -0.96 1.91; Ta -0.90 2.19 -1.18; Ta -2.64 -0.21 0.90; N 2.02 -0.75 1.82; N 2.80 -0.57 -0.77; Ta 2.78 1.07 0.70; Ta 0.55 -0.72 3.20; Al 0.81 3.11 1.06; Ta 1.85 -2.36 -1.76; N -1.10 3.27 0.67; Al -1.34 2.19 2.47"}, "moving_most_across_the_top": "the guest", "at_the_end": {"neighbours": {"Al": {"count": 2, "shortest_Å": 2.48, "mean_Å": 2.53}, "N": {"count": 3, "shortest_Å": 2.06, "mean_Å": 2.07}, "Ta": {"count": 5, "shortest_Å": 2.76, "mean_Å": 2.92}}, "charge_e": -0.5, "volume_Å³": 19.4, "moment_μB": 0.0}, "jump_Å": 2.16, "neighbours_left_behind": 4, "other_atoms_that_moved_over_1_Å": [], "band": [[0.0, 0.0], [0.1, 0.13], [0.1, 0.54], [0.1, 0.51], [0.2, 0.54], [0.6, 1.84], [1.1, 2.54], [1.6, 1.9], [1.9, 1.32], [2.1, 1.14], [2.2, 1.04]], "other_bands'_tops_eV": ["2.54"], "moved_with_spin": false, "rise_in_the_cell's_pressure_from_start_to_top_GPa": 0.21, "estimated_change_at_a_relaxed_volume_eV": {"barrier": 0.0}}, "notes_on_the_results": {"doubts": ["At the end, the guest lies over 1 Å from its place in the hop of the host's own atom."]}}, {"hop": 4, "cell": 3, "between_sites_of": "Ta", "substitution_energy_eV": {"r²SCAN": 2.96, "PBEsol": 3.12, "RPBE": 2.9}, "activation_over_the_host's_own_atom_eV": {"r²SCAN": -1.73, "PBEsol": -1.8, "RPBE": -1.75}, "barrier_of_the_host's_own_atom_eV": {"r²SCAN": 2.09, "PBEsol": 2.01, "RPBE": 1.96}, "vacancy's_formation_energy_with_no_guest_eV": {"r²SCAN": 1.34, "PBEsol": 1.52, "RPBE": 1.1}, "in_r²SCAN": {"with_no_vacancy": {"distance_from_the_site_Å": 0.4, "neighbours": {"N": {"count": 4, "shortest_Å": 2.08, "mean_Å": 2.11}, "Ta": {"count": 8, "shortest_Å": 2.75, "mean_Å": 3.02}}, "charge_e": 0.16, "volume_Å³": 17.4, "moment_μB": 0.0}, "at_the_start": {"neighbours": {"N": {"count": 4, "shortest_Å": 2.06}, "Ta": {"count": 8, "shortest_Å": 2.78, "mean_Å": 3.08}}, "charge_e": 0.21, "volume_Å³": 18.4, "moment_μB": 0.0, "atoms_near": "N -0.35 1.64 1.19; N 0.95 0.78 -1.66; N 0.28 -1.78 -1.19; N -1.46 -1.28 1.13; Ta -2.29 1.45 0.65; Ta 2.73 0.81 -0.77; Ta -0.10 -0.72 -2.88; Ta 2.29 -1.97 -0.28; Ta -0.63 -2.97 0.28; Ta 1.34 1.69 2.32; Ta 2.08 -0.74 2.28; Ta -1.87 1.56 -2.51; N 3.47 -0.49 0.79"}, "at_the_top": {"neighbours": {"N": {"count": 4, "shortest_Å": 2.05, "mean_Å": 2.19}, "Ta": {"count": 7, "shortest_Å": 2.89, "mean_Å": 2.97}}, "charge_e": 0.0, "volume_Å³": 18.9, "moment_μB": 0.0}, "moving_most_across_the_top": "the guest", "at_the_end": {"neighbours": {"Al": {"count": 2, "shortest_Å": 2.54, "mean_Å": 2.55}, "N": {"count": 2, "shortest_Å": 2.1, "mean_Å": 2.16}, "Ta": {"count": 8, "shortest_Å": 2.66, "mean_Å": 3.13}}, "charge_e": null, "moment_μB": 0.0}, "jump_Å": 2.16, "neighbours_left_behind": 5, "other_atoms_that_moved_over_1_Å": [], "band": [[0.0, 0.0], [0.3, 0.12], [1.1, -1.09], [1.0], [1.1, -1.23], [0.7, -0.53], [1.4, -1.16], [2.4, -1.73], [2.5, -1.76], [2.3, -1.8], [2.2, -1.93]], "other_bands'_tops_eV": ["0.46"], "moved_with_spin": false, "rise_in_the_cell's_pressure_from_start_to_top_GPa": 0.06, "estimated_change_at_a_relaxed_volume_eV": {"barrier": 0.0}}}], "run_times": ["r²SCAN relaxations and elastic bands in our DFT code, for a hop into a vacancy, 4 runs (111 atoms): 35 to 70 s each on one H200.", "searches for lower electronic states, and single points in r²SCAN, PBEsol and RPBE, in our DFT code, 11 runs (111 to 112 atoms): 1,332 to 5,255 s each on 16 vCPUs (AMD EPYC, Intel Xeon).", "a search for paths on the learned potential PET-MAD-S 1.6, 4 runs (111 atoms): 572 to 1,171 s each on 4 vCPUs (AMD EPYC).", "r²SCAN relaxations and elastic bands in our DFT code, for a hop into a vacancy, 4 runs (111 atoms): 1,944 to 5,861 s each on 16 vCPUs (AMD EPYC).", "searches for lower electronic states, and single points in r²SCAN, PBEsol and RPBE, in our DFT code, 4 runs (111 atoms): 113 to 144 s each on one H200.", "r²SCAN relaxations in our DFT code, of a guest on the host's site, 4 runs (112 atoms): 421 to 603 s each on 8 vCPUs (AMD EPYC, Intel Xeon).", "r²SCAN relaxation of an element's crystal in our DFT code, 2 runs (1 atoms): 9 to 21 s each on 8 vCPUs (AMD EPYC).", "PBEsol relaxation of an element's crystal in our DFT code, 2 runs (1 atoms): 7 to 16 s each on 8 vCPUs (AMD EPYC).", "RPBE relaxation of an element's crystal in our DFT code, 2 runs (1 atoms): 7 to 20 s each on 8 vCPUs (AMD EPYC)."]}